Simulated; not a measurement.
{"formula": "ScNbPt2Sn2", "space_group": "Pmn2_1", "property": "spin–orbit splittings at the band edges", "method": {"name": "r²SCAN with spin–orbit coupling", "program": "dft", "known_error": "In our tests on 11 semiconductors with no atom heavier than tellurium, r²SCAN's split-off energies were typically 5% under the measured ones (in Carrier and Wei, arXiv:cond-mat/0403409), while its gaps are usually too narrow, and its spin splittings have had only one test against measurement (Sakano et al., arXiv:1205.3005)."}, "notes": ["The bands, and so the gap, were made self-consistent with spin–orbit coupling, with no atom moved.", "Coordinates of k are in the reciprocal axes of the conventional cell.", "The remaining notes are on the crystal's structure and ground state.", "In an intermetallic compound, boride, carbide or silicide of a transition metal, the gap in r²SCAN can be too wide as well as too narrow."], "caution": "The crystal's structure or ground state is in some doubt; see the notes after the results.", "values": {"r²SCAN_gap_without_the_coupling_eV": 0.61, "r²SCAN_gap_with_the_coupling_eV": 0.58, "valence_top_at": "near k = (0, 0.42, 0)", "conduction_bottom_at": "zone-boundary point k = (0.5, 0, 0)", "valence_spin_splitting_meV": 13, "valence_spin_splitting_coefficient_α_eV_Å": 0.19, "conduction_spin_splitting_meV": 0}, "structure": {"cell": {"a": 4.45, "b": 8.914, "c": 6.298}, "sites": [["Sc", "2a", 0, 0.1229, 0], ["Nb", "2a", 0, 0.6254, 0.009], ["Pt", "2a", 0, 0.3842, 0.2664], ["Pt", "2a", 0, 0.865, 0.2437], ["Sn", "2a", 0, 0.1219, 0.4953], ["Sn", "2a", 0, 0.6292, 0.5146]], "relaxed_in": "r²SCAN", "starting_structure": "a calculated one from the Open Quantum Materials Database"}, "ground_state": {"method": "r²SCAN", "program": "dft", "energy_above_hull_meV_per_atom": 14, "magnetic_order": "none"}, "notes_on_the_results": {"notes": ["Without the coupling, neither edge is a threefold level that lies clear of the other bands, so no split-off energy is given.", "Spins at the valence edge: the band's two branches lie 13 meV apart. The edge lies 0.059 Å⁻¹ from the zone-boundary point k = (0, 0.5, 0), where time reversal makes them meet, and 3.7 meV higher than the band there. Near that point they part by 2αk, with a linear coefficient α of 0.19 eV Å along [1 0 0], 0.11 along [0 1 0], and next to nothing at right angles to both. The edge's offset is partly in a direction with less splitting, and parts the levels only as 0.035 Å⁻¹ would at the largest α. The spins circle round the point at right angles to k, in Rashba's pattern. Their component along any one axis makes up at most 78% of their squared length, with each direction of k weighted by its splitting squared. But the spin–orbit field that splits the branches keeps less to one axis than the spins do, since they follow it more fully along some axes than along others. The field's share, which is the largest α² over the sum of α² along α's three principal axes, is 73%, and counts as the overall share. Rashba's pattern makes up 91% of the spins' squared length, with the same weights.", "Spins at the conduction edge: the band's two branches lie within 1 meV of each other. At the zone-boundary point k = (0.5, 0, 0) another level lies only 6.1 meV away, so no one linear coefficient describes it. In the directions that were tried, a step of 0.004 Å⁻¹ parts the two levels nearest the gap as an α of up to 0.26 eV Å would, which doesn't count.", "The remaining notes are on the crystal's structure and ground state.", "The crystal lies 14 meV per atom above another structure of this formula, one from our own calculations in space group I-42d."]}, "run_times": {"this_property": ["r²SCAN+SOC single point with band energies (12 atoms, 72 k-points, with a search for the band edges over many further k-points): 63 s on 16 vCPUs (AMD EPYC)."]}}